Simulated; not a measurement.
{"formula": "Mg2ScNpN4", "space_group": "P2/m", "property": "magnetic ground state among collinear orders", "method": {"name": "r²SCAN", "program": "dft", "known_error": "On compounds of Ce, Yb and the actinides in our tests, it told rightly whether a magnet has a net moment or is an antiferromagnet in 29 of 41, and gave moments to 30 of 43 that have no magnetic order."}, "notes": ["The moments are spins alone, and a site's is that within a sphere whose radius is about 0.4 of its atom's shortest bond.", "A label such as N1 counts that element's sites, in the structure's order.", "The values with spin–orbit coupling rest on a further run, with no atom moved and the spins started along c. All the others leave it out. A small change in an actinide's spin doesn't show that the coupling matters little.", "A partly filled 5f shell has several states in r²SCAN, and a calculation can end in one that is up to 0.1 eV per atom above the lowest, with another gap and another ranking of the magnetic orders.", "The moments on neptunium are the spins alone, without the orbital moment, which opposes the spin and is usually as large or larger. The real moments on neptunium, and their order, may be quite different, or they may vanish.", "r²SCAN puts the filled 5f levels of neptunium too high and the empty ones too low, so the real gap may be much wider than r²SCAN's.", "With spin–orbit coupling a gap in r²SCAN is usually too narrow, so it needn't be nearer the real one than the gap without."], "caution": "Some of these results are doubtful; see the notes after them.", "values": {"magnetic_order": "ferromagnetic", "kind_of_order_is_decided_in_this_method": false, "net_moment_μB_per_formula_unit": 2.0, "magnetisation_T": 0.24, "site_moments_μB": {"Np": 1.83, "N1": -0.09, "N2": -0.06}, "with_spin_orbit": {"sizes_of_spin_moments_μB": {"Np": 1.72}, "net_spin_moment_μB_per_formula_unit": 1.92}, "without_it_on_the_same_k_points": {"sizes_of_spin_moments_μB": {"Np": 1.83}, "net_spin_moment_μB_per_formula_unit": 2.0}, "list_of_orders": null}, "structure": {"cell": {"a": 5.418, "b": 3.311, "c": 5.583, "beta": 108.03}, "sites": [["Mg", "1a", 0, 0, 0], ["Mg", "1f", 0, 0.5, 0.5], ["Sc", "1e", 0.5, 0.5, 0], ["Np", "1g", 0.5, 0, 0.5], ["N", "2m", 0.2689, 0, 0.7455], ["N", "2n", 0.2527, 0.5, 0.2471]], "relaxed_in": "r²SCAN", "starting_structure": "a calculated one from the Alexandria database"}, "ground_state": {"method": "r²SCAN", "program": "dft", "energy_above_hull_meV_per_atom": 51}, "notes_on_the_results": {"notes": ["The magnetic order is undecided, since the lowest states are too close to rank with confidence. One of them has opposed spins and no net moment, and the values are for another.", "This is the lowest state found from 11 collinear starts. With the full k-points, and relaxed only where that promised a gain, the best other state lies 0.9 meV per Np higher. The gap depends on the order: in r²SCAN and on the same k-points, another state, with opposed spins and no net moment, has a gap that is 0.11 eV wider. In the rougher runs, an opposed order has a gap in r²SCAN that is 0.18 eV wider than parallel spins'.", "The runs that ranked the magnetic orders may have filled the f orbitals differently, so the energies of the first, rougher runs aren't listed.", "A run with spin–orbit coupling can settle in several states, so it was started both afresh and from the saved density of a run without the coupling. The start from the density gives the values with the coupling, since it ended 10 meV per Np atom below the fresh start, which had a gap of 0.25 eV. These starts can't rule out a still lower state. Each run that read the density was on the DFT code, and its time includes a repeat of the run that saved it."]}}